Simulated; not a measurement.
{"property": "capture of carriers at a defect's level", "host": "monoclinic HfO₂", "formula": "HfO2", "space_group": "P2_1/c", "defect": "In on a site of Hf", "symbol": "In_Hf", "level": "(0/-1)", "series": ["Capture at the levels of In_Hf in monoclinic HfO₂", "Capture at the (0/-1) level of In_Hf in monoclinic HfO₂, alone and with a neighbouring defect", "Capture at the (0/-1) level of defects on a site of Hf in monoclinic HfO₂", "Capture at the (0/-1) level of In on a cation's site, in several hosts"], "method": "Every value is calculated by DFT, and not measured, in our plane-wave PAW DFT code. Each is under its method's name: the screened hybrid HSE06; DD-r²SCAN, which is r²SCAN with a share of 1/ε∞ = 0.22 of unscreened exact exchange; the middle-range hybrid HISS; or plain r²SCAN, whose gap is too narrow. The cell has 144 sites, on r²SCAN's lattice, with one mean-value k-point and smooth cutoffs centred on 510 eV (HSE06 and HISS) and 540 eV (DD-r²SCAN and r²SCAN). Each charge's start came from a search of many sites, shapes and spins in r²SCAN and HSE06, on an earlier build. HSE06 relaxed those starts. To find two states that a downhill path joins, one charge's structure is then given the other charge and relaxed. Each method relaxed both states at those spins, and followed each along the line through the minima, with closed shells kept unpolarised. Lower electronic states were searched for at both minima's structures, and not at the other points. The points take a looser SCF tolerance than the default, which moved a test's energy by under 0.2 meV. Where the carrier leaves its orbital on the defect, the difference of the two curves is extended as a straight line. Levels have Kumagai and Oba's correction (Phys. Rev. B 89, 195205), and count from that method's own band edges. The ions beyond the cell are added, as a second vibration that a point charge displaces, to the relaxation energies, Huang–Rhys factors, light, barriers and cross-sections. Cross-sections follow Alkauskas, Yan and Van de Walle (Phys. Rev. B 90, 075202), on each method's anharmonic curves. All take HSE06's electron–phonon coupling with the bands within 26 meV of the edge, uncorrected for the cell's charge, and a point charge's Sommerfeld factor at HSE06's harmonic mean mass. That analysis is by our own code. There is no spin–orbit coupling, dispersion term, vibrational entropy or narrowing of the gap by vibrations.", "lab_check": {"result": "This kind missed most of the marks that were set before it was compared with measurements. Only its levels passed. The figures are HSE06's, mostly for Si, Ge and GaN, and no gate oxide or silicon nitride was checked.", "levels": "Passed in HSE06 and DD-r²SCAN, and missed in the other two. 55 of 57 were found, and missed by 0.13 eV on average (10% of the gap), and by up to 0.67. DD-r²SCAN's missed by 0.13, HISS's by 0.18 and r²SCAN's by 0.28. Differences within a host missed by 0.14 eV, which is 90% of their mean size, though those over 0.2 eV had the right sign in 93% of pairs. The only three in oxides (Ga₂O₃ and ZnO) were all about 0.4 eV too shallow (34 to 71% of their depth). HSE06's gaps of GaN and AlN are 8% too narrow, and the other hybrids' 5 to 16% too wide. Oxides' gaps may be further off.", "relaxation_energies": "Missed. 20 were too large by 0.17 eV on average (53% of the measured mean), as an offset and not a factor, and the other hybrids' were larger still. In GaN about 0.07 eV of that comes from how the measured ones are defined. Changes within a host were good to 28%, and those over 0.1 eV had the right sign in 96% of pairs. Ten phonon energies were 37% too low, largely as they leave out the ions beyond the cell.", "light": "Missed. All 16 energies were too low, by 0.45 eV on average (17%; DD-r²SCAN's missed by 12% and HISS's by 11%) and by up to 1.3 in ZnO, though changes over 0.2 eV within a host all had the right sign. Ten widths in GaN were within 11% on average, but their order was unreliable.", "cross_sections": "Missed badly. 30 of 44 got a value. The 16 that release under three times their relaxation energy were off by a median factor of 10, and by up to 10⁵. The other 14 were off by a median factor of about 6,000, and by up to 10¹⁰ or more, nearly all too low, as were all 7 at attractive centres.", "barriers": "Missed. The cross-sections' own had a value for only 11, which missed by 0.02 eV on average, or as much as their size. Of the 16 classical barriers on the curves, 8 were under 0.1 eV, and the rest were 0.12 to 2.3 eV. So a high barrier or a small cross-section here doesn't show that the real capture is slow."}, "known_error": "A random sample, of 69 levels of 25 defects, was repeated in HSE06 in a cell about twice as large, at one k-point. In gaps over 2 eV the levels moved by 0.3% of the gap on average, the relaxation energies by 1.5% of their mean and the barriers by 5% of theirs. In narrower gaps those were 1.3%, 7% and 27%, the last mostly in a few cases. Cross-sections typically moved under twofold, but at worst by over 10⁵ (in Ge). By the later, fuller set of those repeats, about one in nine distances between the minima, and one in seven Huang–Rhys factors, moved by 10% or more. Searching 26 crossings in all coordinates changed their barriers by about 20% of their mean, and lowered 5 by over 0.1 eV. In a small cell, VASP's HSE06 repeated 172 sums of the two relaxation energies to 0.3% of their mean in the wider gaps, and to 0.5% in the narrower. In one more it ended in another electronic state, and was 55% higher. A barrier that rests on an extended curve is rough. Searching 61 defects again, with three times the random moves, found a lower state at 7 of their 183 stable charges (4%).", "definitions": "Q is the mass-weighted distance along the straight line from the higher charge's minimum (x = 0) to the lower's (x = 1). A charge's relaxation energy is its energy at the other's structure above its own minimum. Its phonon energy is from the cell's curvature along Q about that minimum, and its Huang–Rhys factor counts the phonons in its relaxation. A barrier on the curves is the least classical energy at which the two states meet, with the carrier at its band's edge. Tunnelling or a crossing off the line can make a real activation energy far lower, and a repulsive centre's field adds to it. Marcus's is (released − λ)²/4λ, for the mean relaxation energy λ, where the two are within twofold. A capture is inverted if it releases more than the final charge's relaxation energy. Light's energies are vertical ones, between the level and that band's edge. They're given where they lie in the gap and both charges keep the carrier on the defect, and don't show that it glows. A width is at half height, for a Gaussian. It takes one vibration along the line for all those in the cell, and so is narrower than they would give wherever soft and stiff ones both take part. A cross-section is for direct capture by many phonons alone, into one final structure, and is the coefficient over √(3kT/m), with the density-of-states mass. It leaves out capture through excited or hydrogen-like states, other vibrations, Auger capture and light, so a real one can be far larger. The carrier is taken to be in its band, though many oxides trap holes by themselves. A host's atom between the sites, with an empty site beside it, has sometimes just swung aside by about 1 Å, with its bonds whole. A small v is a vacancy.", "notes_with_values_in_HSE06_unless_they_name_another_method": ["In this host HSE06 traps a hole with no defect, about 0.11 eV from its band's edge. So a defect binds one only by as much as its level is deeper than that.", "Some of these results are doubtful; see the notes after them."], "band_gap_eV": {"HSE06": 5.72, "DD-r²SCAN": 6.58, "HISS": 6.58, "r²SCAN": 4.59}, "level_above_valence_band_eV": {"HSE06": 0.59, "DD-r²SCAN": 1.03, "HISS": 1.06, "r²SCAN": 0.09}, "distance_between_the_minima_u½Å": {"HSE06": 3.14, "DD-r²SCAN": 3.29, "HISS": 3.45, "r²SCAN": 0.61}, "longest_move_of_an_atom_Å": {"HSE06": 0.23, "DD-r²SCAN": 0.2, "HISS": 0.18, "r²SCAN": 0.02}, "part_of_each_relaxation_energy_from_ions_beyond_the_cell_eV": 0.28, "states": [{"charge": 0, "net_spin_μB": 1, "structure_in_HSE06": "One In lies on a 7-fold site of Hf, with 7 O at 2.08 to 2.49 Å.", "relaxation_is_a_rough_one_from_an_extended_curve_in": "HSE06, DD-r²SCAN and HISS", "relaxation_energy_eV": {"HSE06": 1.13, "DD-r²SCAN": 1.08, "HISS": 1.31, "r²SCAN": 0.31}, "phonon_energy_meV": {"HSE06": 28, "DD-r²SCAN": 28, "HISS": 28, "r²SCAN": 24}, "Huang_Rhys_factor": {"HSE06": 34.0, "DD-r²SCAN": 32.0, "HISS": 40.0, "r²SCAN": 4.4}}, {"charge": -1, "net_spin_μB": 0, "structure_in_HSE06": "One In lies on a 7-fold site of Hf, with 7 O at 2.10 to 2.39 Å.", "relaxation_energy_eV": {"HSE06": 1.49, "DD-r²SCAN": 1.5, "HISS": 1.58, "r²SCAN": 0.32}, "phonon_energy_meV": {"HSE06": 32, "DD-r²SCAN": 31, "HISS": 31, "r²SCAN": 30}, "Huang_Rhys_factor": {"HSE06": 41.0, "DD-r²SCAN": 43.0, "HISS": 45.0, "r²SCAN": 4.7}}], "electron_capture": {"reaction": "In_Hf(0) + e⁻ → In_Hf(-1)", "centre": "neutral", "energy_released_eV": {"HSE06": 5.13, "DD-r²SCAN": 5.55, "HISS": 5.52, "r²SCAN": 4.49}, "barrier_rests_on_an_extended_curve_in": "r²SCAN", "barrier_on_the_curves_eV": {"r²SCAN": "over 2.5"}, "Marcus's_barrier_eV": {"HSE06": "over 2.5", "DD-r²SCAN": "over 2.5", "HISS": "over 2.5", "r²SCAN": "over 2.5"}, "emitted_light_eV": {"HSE06": 3.63, "DD-r²SCAN": 4.05, "HISS": 3.94, "r²SCAN": 4.17}, "its_width_at_0_K_eV": {"HSE06": 0.62, "DD-r²SCAN": 0.6, "HISS": 0.6, "r²SCAN": 0.37}, "doubts_on_the_cross_section": "In HSE06 the capture releases over three times its relaxation energy, where one vibration gives far too little, and other routes usually take over. The coupling along the line is very weak, as it is where symmetry forbids it, so other vibrations, or a band just past the edge, may carry the capture.", "direct_multiphonon_cross_section_at_300_K_cm²": {"HSE06": "under 1e-24", "DD-r²SCAN": "under 1e-24", "HISS": "under 1e-24", "r²SCAN": "under 1e-24"}, "in_HSE06": {"coupling_eV_per_u½Å": 0.0003, "coupling_taken_at": "In_Hf(0)", "Sommerfeld_factor_at_300_K": 1.0}}, "hole_capture": {"reaction": "In_Hf(-1) + h⁺ → In_Hf(0)", "centre": "attractive", "energy_released_eV": {"HSE06": 0.59, "DD-r²SCAN": 1.03, "HISS": 1.06, "r²SCAN": 0.09}, "barrier_rests_on_an_extended_curve_in": "HSE06, DD-r²SCAN and HISS", "barrier_on_the_curves_eV": {"HSE06": 0.07, "DD-r²SCAN": 0.0, "HISS": 0.01, "r²SCAN": 0.04}, "Marcus's_barrier_eV": {"HSE06": 0.1, "DD-r²SCAN": 0.01, "HISS": 0.03, "r²SCAN": 0.04}, "absorbed_light_that_frees_the_carrier_eV": {"HSE06": 2.09, "DD-r²SCAN": 2.53, "HISS": 2.64, "r²SCAN": 0.41}, "doubts_on_the_cross_section": "A value over 1.4e-14 cm² passes what s-wave scattering allows at 300 K, so it only shows that the capture is very fast.", "direct_multiphonon_cross_section_at_300_K_cm²": {"HSE06": 1e-13, "DD-r²SCAN": 1.6e-12, "HISS": 9.5e-13, "r²SCAN": 3.5e-14}, "its_range_among_the_hybrids_in_decades": 1.2, "in_HSE06": {"coupling_eV_per_u½Å": 0.05, "coupling_taken_at": "In_Hf(0)", "Sommerfeld_factor_at_300_K": 15.0, "coefficient_at_300_K_cm³_per_s": 6.8e-07, "cross_section_cm²": {"150 K": 9.8e-14, "450 K": 1.1e-13}, "its_activation_energy_near_300_K_eV": 0.0}}, "agreement_between_methods": {"the_level_lies": {"in the gap's lower half": "HSE06, DD-r²SCAN, HISS and r²SCAN"}, "the_lower_barrier_on_the_curves_is": {"the hole's": "HSE06, DD-r²SCAN, HISS and r²SCAN"}, "the_electron's_capture_is": {"inverted": "HSE06, DD-r²SCAN, HISS and r²SCAN"}, "the_hole's_capture_is": {"not inverted": "HSE06, DD-r²SCAN, HISS and r²SCAN"}, "range_of_λ_among_the_hybrids_as_percent_of_its_mean": 11}, "atoms_in_HSE06": {"orbital_that_takes_the_carrier": "By Löwdin's projections at x = 0.5 and one k-point, which can make like atoms differ, it has 47% on O7 (mostly p) and 24% on O10 (mostly p), and 7% on the half of the atoms that is furthest from the defect.", "bonds_and_near_distances_that_change_most_Å_from_0_to_-1": ["O7–O10 2.33 → 2.74", "O7–In1 2.485 → 2.213", "O12–Hf2 2.150 → 2.264", "Hf1–O7 2.112 → 2.027", "Hf1–O11 2.169 → 2.245", "Hf2–O7 2.071 → 2.006", "Hf1–O9 2.128 → 2.192"], "columns": "atom | place at x = 0, in Å from the defect's middle | move to x = 1, in Å | moments at x = 0 and 1, in μB | Bader charges likewise", "nearest_atoms": ["In1 | 0.00 0.00 0.00 | 0.03 0.04 0.06 | 0.01 0.00 | 2.04 2.05", "O1 | 1.78 -0.99 0.41 | 0.03 -0.04 -0.06 | 0.03 0.00 | -1.33 -1.34", "O2 | 1.16 1.63 -0.64 | 0.02 0.00 -0.06 | 0.02 0.00 | -1.33 -1.34", "O3 | -0.69 -1.43 -1.42 | 0.01 0.02 0.01 | 0.00 0.00 | -1.38 -1.38", "O4 | -1.51 1.22 1.06 | -0.10 -0.01 -0.01 | 0.02 0.00 | -1.38 -1.40", "O5 | -1.11 -1.51 1.26 | -0.01 -0.01 0.01 | 0.00 0.00 | -1.38 -1.39", "O6 | -1.18 1.16 -1.65 | 0.00 0.01 -0.01 | 0.00 0.00 | -1.39 -1.40", "O7 | 0.78 0.74 2.24 | 0.00 0.01 -0.23 | 0.59 0.00 | -0.97 -1.35", "Hf1 | 2.56 -0.40 2.26 | -0.09 0.04 -0.04 | 0.01 0.00 | 2.77 2.77", "Hf2 | -0.50 2.32 2.65 | 0.08 -0.09 0.00 | 0.00 0.00 | 2.77 2.76", "O8 | 1.31 -1.87 2.95 | -0.02 0.00 -0.01 | 0.00 0.00 | -1.36 -1.36", "O9 | 4.09 -1.48 1.25 | 0.00 0.01 0.00 | 0.00 0.00 | -1.40 -1.41", "O10 | 0.40 1.48 4.42 | -0.09 0.13 0.15 | 0.28 0.00 | -1.20 -1.36", "O11 | 3.62 -1.40 3.86 | -0.02 0.01 0.00 | 0.00 0.00 | -1.41 -1.41", "O12 | -1.51 3.78 3.86 | -0.01 0.02 0.00 | 0.00 0.00 | -1.41 -1.41"]}, "curves_in_HSE06": {"columns": "x | Q in u½Å | the cell's energy in eV above its own minimum, of In_Hf(0) | of In_Hf(-1). Brackets mark a point that the curve leaves out, as one charge's electrons are changing their state there or before it, and a dash one that wasn't obtained.", "points": ["-1.45 | -4.56 | 2.639 | (8.034)", "-1.11 | -3.50 | 1.433 | 5.857", "-0.77 | -2.41 | 0.627 | 3.971", "-0.41 | -1.30 | 0.169 | 2.473", "0.00 | 0.00 | 0.000 | 1.211", "0.25 | 0.79 | 0.053 | 0.675", "0.50 | 1.57 | 0.194 | 0.299", "0.75 | 2.36 | (0.369) | 0.075", "1.00 | 3.14 | (0.437) | 0.000", "1.34 | 4.22 | (0.589) | 0.142", "1.70 | 5.35 | (1.036) | 0.609", "2.06 | 6.46 | (1.819) | 1.418", "2.41 | 7.57 | (3.002) | 2.630"]}, "host_crystal": {"primitive_cell_Å": ["5.1136 0.0000 -0.0068", "0.0000 5.1816 0.0000", "-0.8647 0.0000 5.2237"], "supercell_matrix": [[-1, 2, -1], [1, 2, 1], [2, -1, -1]], "nearest_image_Å": 12.4, "means_over_directions_in_r²SCAN": {"optical_permittivity": 4.55, "static_permittivity": 17.6, "mean_longitudinal_optical_phonon_meV": 83}, "masses_of_one_band_and_valley_in_HSE06": {"electron": {"density_of_states": 1.6, "harmonic_mean": 1.3}, "hole": {"density_of_states": 3.1, "harmonic_mean": 2.7}}}, "notes_on_the_results": {"notes_with_values_in_HSE06_unless_they_name_another_method": ["The search for starts, in HSE06 or r²SCAN, met a state well under its own lowest In_Hf(0), at this charge or another, in which the host had rearranged further or another defect had formed. That state wasn't taken as a start.", "In r²SCAN the carrier's orbital reaches across much of the cell, so its values may depend on the cell's size."]}, "run_times": ["HSE06 relaxation and search for lower electronic states in our DFT code, 3 runs (144 atoms): 30 to 45 s each on one H200.", "HSE06 in our DFT code: both charges' relaxations, the points of both curves, and the searches for lower electronic states (144 atoms): 237 s on one H200.", "HSE06 relaxation of the perfect supercell, and band edges in the primitive cell, in our DFT code (144 atoms): 19 s on one H200.", "HSE06 electron–phonon couplings with the band edges in our DFT code (144 atoms): 119 s on one H200.", "DD-r²SCAN in our DFT code: both charges' relaxations, the points of both curves, and the searches for lower electronic states (144 atoms): 317 s on one H200.", "DD-r²SCAN relaxation of the perfect supercell, and band edges in the primitive cell, in our DFT code (144 atoms): 17 s on one H200.", "HISS in our DFT code: both charges' relaxations, the points of both curves, and the searches for lower electronic states (144 atoms): 357 s on one H200.", "HISS relaxation of the perfect supercell, and band edges in the primitive cell, in our DFT code (144 atoms): 49 s on one H200.", "r²SCAN in our DFT code: both charges' relaxations, the points of both curves, and the searches for lower electronic states (144 atoms): 543 s on 32 vCPUs (AMD EPYC).", "r²SCAN relaxation of the perfect supercell, and band edges in the primitive cell, in our DFT code (144 atoms): 20 s on 32 vCPUs (AMD EPYC)."]}